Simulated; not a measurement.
{"formula": "CaLa2YBi4", "space_group": "P2/m", "property": "plasma frequency and Fermi velocity", "method": {"name": "r²SCAN+rVV10", "program": "The DFT code and BoltzTraP2 26.3.1", "known_error": "In our tests on 28 metals, its plasma frequencies missed the measured ones by 13% in the median and were mostly too high, most of all in the magnets Fe and FeSn, at 1.7 and 2.6 times the measured."}, "notes": ["BoltzTraP2 interpolated the bands from 216 irreducible k-points. The sums over the Fermi surface are at 300 K, without spin–orbit coupling. The plasma frequency is Drude's, unscreened. All electrons are taken to have one mean free path λ, which isn't calculated. Correlations that make electrons heavier are left out."], "structure": {"cell": {"a": 7.872, "b": 4.618, "c": 8.032, "beta": 109.72}, "sites": [["Ca", "1a", 0, 0, 0], ["La", "1e", 0.5, 0.5, 0], ["La", "1g", 0.5, 0, 0.5], ["Y", "1f", 0, 0.5, 0.5], ["Bi", "2m", 0.2391, 0, 0.7428], ["Bi", "2n", 0.2417, 0.5, 0.2515]], "relaxed_in": "r²SCAN+rVV10", "starting_structure": "a calculated one from the Alexandria database"}, "values": {"plasma_frequency_eV": 2.54, "rms_fermi_velocity_1e5_m_per_s": 4.28, "resistivity_times_mean_free_path_1e-16_ohm_m2": 35.3, "lowest_plasma_frequency_eV": 2.39, "highest_plasma_frequency_eV": 2.65, "resistivity_times_mean_free_path_along_best_axis_1e-16_ohm_m2": 32.3, "resistivity_times_mean_free_path_along_worst_axis_1e-16_ohm_m2": 39.4}, "ground_state": {"method": "r²SCAN+rVV10", "program": "dft", "energy_above_hull_meV_per_atom": 55, "magnetic_order": "none"}, "notes_on_the_results": {"notes": ["The plasma frequency is 2.65 eV at 3° from the normal to the bc plane, 2.58 along b and 2.39 at 3° from c, with a root mean square of 2.54. On their own k-mesh, these sums have 0.46 states per eV and atom at the Fermi level.", "The resistivity times λ is 32.3 × 10⁻¹⁶ Ω m² at 5° from the normal to the bc plane, 34.8 along b and 39.4 at 5° from c, with a harmonic mean of 35.3."]}, "run_times": {"this_property": ["r²SCAN+rVV10 single point with band energies, 3 runs (8 atoms, 168 k-points): from 12 s (bands at 216 k-points) to 20 s (bands at 320 k-points) on 16 vCPUs (AMD EPYC), summing to 45 s.", "BoltzTraP2, band interpolation and Boltzmann transport, 2 runs (8 atoms, 5 bands): 3 s (78 irreducible k-points) and 4 s (216 irreducible k-points) on 4 vCPUs (AMD EPYC).", "Together these used 12 vCPU-minutes."]}}